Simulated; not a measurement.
{"formula": "Y3BiO6", "space_group": "R-3", "property": "Seebeck coefficient against doping and temperature", "of": {"carriers": "holes"}, "method": {"name": "Boltzmann equation at a constant relaxation time, on HSE06's bands with spin–orbit coupling, as our own script fitted them to its levels and r²SCAN's", "program": "The DFT code and BoltzTraP2 26.3.1", "known_error": "In our only tests with gaps over 1 eV in r²SCAN, on three oxides and TiCoSb, whose gaps reach 2.2 eV, it fell short of all 14 measured coefficients, typically by a third."}, "notes": ["BoltzTraP2 interpolated the bands from 119 k-points that symmetry leaves distinct, and misses further points near the edges by about 1 meV.", "Each mass is that of one parabolic band with as many holes and the same conductivity or Seebeck coefficient.", "The values without an axis are for grains of all orientations side by side.", "While one sign of carrier conducts, the coefficient depends on how the relaxation time changes with energy, and not on its length. The second set of values has scattering in proportion to the density of states, which in doped crystals missed measurements by more, nearly always falling short, and sometimes had the wrong sign.", "The highest power factor is sought among the dopings of 10¹⁷ to 10²¹ per cm³ that give the coefficient the carriers' own sign, and leave the Fermi level within 0.5 eV of the gap.", "Doping only moves the Fermi level in the static crystal's bands, which is crude at 10²¹ per cm³. Phonon drag and polarons are left out, and whether the crystal can be so doped or so heated isn't calculated.", "The remaining notes are on the crystal's structure and ground state.", "With spin–orbit coupling a gap in r²SCAN is usually too narrow, so it needn't be nearer the real one than the gap without."], "values": {"net_doping_per_cm3": [1e+18, 1e+19, 1e+20, 1e+21], "seebeck_coefficient_microvolt_per_K": {"300 K": [690, 491, 293, 96], "600 K": [730, 531, 332, 126], "900 K": [744, 545, 346, 138]}, "seebeck_coefficient_with_scattering_by_density_of_states_microvolt_per_K": {"300 K": [668, 470, 275, 87], "600 K": [719, 520, 322, 118], "900 K": [738, 539, 340, 134]}, "seebeck_coefficient_by_axis_microvolt_per_K": {"a": {"300 K": [694, 496, 297, 101], "600 K": [735, 537, 338, 132], "900 K": [749, 550, 351, 143]}, "c": {"300 K": [686, 487, 289, 92], "600 K": [725, 526, 327, 120], "900 K": [739, 540, 341, 132]}}, "conductivity_over_relaxation_time_1e18_per_ohm_m_s": {"300 K": [0.012, 0.12, 1.2, 11], "600 K": [0.01, 0.1, 1.0, 8.8], "900 K": [0.008, 0.08, 0.79, 6.9]}, "conductivity_over_relaxation_time_by_axis_1e18_per_ohm_m_s": {"a": {"300 K": [0.0085, 0.085, 0.85, 8.1], "600 K": [0.0073, 0.073, 0.73, 6.6], "900 K": [0.006, 0.06, 0.59, 5.2]}, "c": {"300 K": [0.02, 0.2, 1.9, 17], "600 K": [0.016, 0.16, 1.5, 13], "900 K": [0.012, 0.12, 1.2, 10]}}, "fermi_level_below_the_valence_band_top_eV": {"300 K": [-0.15, -0.09, -0.03, 0.06], "600 K": [-0.34, -0.23, -0.1, 0.04], "900 K": [-0.55, -0.38, -0.2, 0.01]}, "conductivity_mass_in_electron_masses": {"300 K": [2.3, 2.3, 2.3, 2.5], "600 K": [2.8, 2.8, 2.8, 3.2], "900 K": [3.5, 3.5, 3.6, 4.1]}, "seebeck_mass_in_electron_masses": {"300 K": [4.6, 4.6, 4.5, 3.4], "600 K": [3.1, 3.1, 3.1, 2.4], "900 K": [2.3, 2.3, 2.3, 1.8]}, "highest_power_factor_over_relaxation_time_1e10_W_per_m_K2_s": {"300 K": 14, "600 K": 17, "900 K": 15}, "doping_at_that_power_factor_per_cm3": {"300 K": 4e+20, "600 K": 5e+20, "900 K": 5e+20}, "seebeck_coefficient_at_that_power_factor_microvolt_per_K": {"300 K": 178, "600 K": 194, "900 K": 199}, "gap_of_these_bands_eV": 3.39}, "structure": {"cell": {"a": 9.685, "c": 11.482}, "sites": [["Y", "18f", 0.0384, 0.2647, 0.2102], ["Bi", "3a", 0, 0, 0], ["Bi", "3b", 0, 0, 0.5], ["O", "18f", 0.023, 0.2253, 0.4017], ["O", "18f", 0.028, 0.1892, 0.8623]], "relaxed_in": "r²SCAN", "starting_structure": "a calculated one from the Alexandria database"}, "ground_state": {"method": "r²SCAN", "program": "dft", "energy_above_hull_meV_per_atom": 90, "magnetic_order": "none"}, "notes_on_the_results": {"notes": ["The bands are r²SCAN's, corrected by a fit to HSE06's own levels at 36 k-points. Near the edges the fit misses a point that is left out of it by about 1 meV, on average.", "The bands have a gap of 3.39 eV, against a gap of 2.73 eV in r²SCAN with spin–orbit coupling.", "Within 0.3 eV of their top, the valence bands have maxima at a point near k = (0, 0.02, 0.88) (2 valleys). Here k is in the reciprocal axes of the conventional cell. Valleys with a barrier of under 15 meV between them count as one.", "The remaining notes are on the crystal's structure and ground state.", "Without spin–orbit coupling, a wide gap in r²SCAN of an oxide of Bi is typically within about 10% of the measured edge of absorption."]}, "run_times": {"this_property": ["r²SCAN+SOC single point with band energies, 4 runs (20 atoms, 32 k-points): from 11 s (bands at 6 k-points) to 59 s (bands at 64 k-points) on 16 vCPUs (AMD EPYC), summing to 2.1 min.", "Gaussian-process model of a hybrid's correction to the bands, 3 runs: 1 s each on 4 vCPUs (AMD EPYC), summing to 3 s.", "HSE06+SOC single point with band energies, 5 runs (20 atoms, 3×3×3 k-mesh, bands at 6 k-points, light settings): 99 s to 2.1 min each on 32 vCPUs (AMD EPYC), summing to 9.1 min.", "BoltzTraP2, band interpolation and Boltzmann transport (20 atoms, 5 bands, 119 irreducible k-points): 3 s on 4 vCPUs (AMD EPYC).", "BoltzTraP2, band interpolation and search for valleys (20 atoms, 5 bands, 119 irreducible k-points): 2 s on 4 vCPUs (AMD EPYC).", "Together these used 5.4 vCPU-hours."]}}